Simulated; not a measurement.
{"formula": "Li3Sc3SnGe2", "space_group": "P-62m", "property": "electric field gradients and quadrupole couplings", "method": {"name": "r²SCAN", "program": "dft", "known_error": "In our tests on 74 crystals, 83 quadrupole couplings of various elements lay typically 10% from the measured ones, and within 25% four times in five, though small ones can be far off."}, "notes": ["The gradients are for atoms at rest. Vzz is the tensor's principal value of largest size. A coupling is the size of eQVzz/h, for the isotope's tabulated quadrupole moment Q (Stone, IAEA, INDC(NDS)-0833, 2021).", "Spin–orbit coupling is left out, which can move the gradients at and beside Sn. In our tests it moved some heavy elements' by next to nothing, and Bi's in Bi₂Se₃ by over half."], "caution": "Some of these results are doubtful; see the notes after them.", "structure": {"cell": {"a": 6.741, "c": 4.172}, "sites": [["Li", "3f", 0.2427, 0, 0], ["Sc", "3g", 0.5476, 0, 0.5], ["Sn", "1b", 0, 0, 0.5], ["Ge", "2c", "1/3", "2/3", 0]], "relaxed_in": "r²SCAN", "starting_structure": "a calculated one from the Open Quantum Materials Database"}, "values": {"sites": {"Li": {"Vzz_1e21_V_per_m2": -0.02}, "Sc": {"Vzz_1e21_V_per_m2": 3.01, "asymmetry": 0.49, "Vzz_axis": "at right angles to c (towards a neighbouring Sn)", "isotope": "45Sc", "quadrupole_coupling_size_MHz": 16.0, "highest_NQR_line_MHz": 3.35}, "Sn": {"Vzz_1e21_V_per_m2": -11.1, "asymmetry": 0.0}, "Ge": {"Vzz_1e21_V_per_m2": -1.26, "asymmetry": 0.0, "isotope": "73Ge", "quadrupole_coupling_size_MHz": 5.97, "highest_NQR_line_MHz": 0.995}}}, "ground_state": {"method": "r²SCAN", "program": "dft", "energy_above_hull_meV_per_atom": 0, "magnetic_order": "none"}, "notes_on_the_results": {"notes": ["At Li, Sn and Ge, a coarser mesh of k-points may change the gradient by up to a quarter, or by 0.04 × 10²¹ V/m² where it is small.", "At Li the asymmetry comes out as 0.71, and 7Li's coupling and highest NQR line as 0.023 and 0.012 MHz. Only Vzz is given as a value, and it shows only that the gradient is near zero, since in a metal so small a one may be mostly the k-mesh's noise."]}, "run_times": {"this_property": ["r²SCAN single point with electric field gradients (9 atoms, 2,880 k-points): 7 s on 16 vCPUs (AMD EPYC).", "r²SCAN single point with electric field gradients (9 atoms, 1,500 k-points): 34 s on 4 vCPUs (Intel Xeon).", "Together these used 4.1 vCPU-minutes."]}}